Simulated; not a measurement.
{"formula": "Y3MgPd2", "space_group": "P4/mmm", "property": "orbital make-up of the electronic states", "method": {"name": "r²SCAN, with Löwdin's projections of the states", "program": "our DFT code", "known_error": "In our tests on 61 crystals, our DFT code and VASP agreed within 0.05 eV on a centre and 1 point on a share nine times in ten, but another choice of orbitals often changes a share by 10 to 60% of itself, and typically moves a centre by 0.1 eV, or by 0.3 for an early metal's d and 0.7 for a metal's p."}, "notes": ["Our DFT code projects the states on free atoms' orbitals, made orthogonal by Löwdin's method, and our own script averages over energy, so counts and shares are approximate.", "A shell's centre is the mean energy of the middle 80% of its filled states, over all its element's atoms, and its marks are the means around their 10% and 90% points. Its count includes its share of the bonds, so a formally empty shell has one too.", "Energies are from the Fermi level, and states are counted down to −12 eV, or −17 for Y 4d. A shell may have gaps between its marks, so its centre is a mean and needn't be a level. Weight in a distant band can pull a mark far out, and the centre too.", "Densities of states are of both spins, and are converged to about 5%, except beside narrow peaks and in dips. Those at the Fermi level are averaged over about 0.1 eV, so beside a steep edge they take in its tail.", "The rest of the states lies in shells that aren't named, such as most elements' outer s, or in no orbital, as between the atoms. Most metals' empty p shells aren't projected on, so their neighbours' counts and shares take in part of that weight.", "The d shell of Y is wide enough to take in part of the neighbours' states, so its weight in the filled states and at the Fermi level can be too high."], "structure": {"cell": {"a": 3.552, "c": 11.21}, "sites": [["Y", "1a", 0, 0, 0], ["Y", "2g", 0, 0, 0.3032], ["Mg", "1d", 0.5, 0.5, 0.5], ["Pd", "2h", 0.5, 0.5, 0.1577]], "relaxed_in": "r²SCAN", "starting_structure": "a calculated one from the Alexandria database"}, "values": {"filled_shells": {"Y 4d": {"electrons_per_atom": 2.1, "centre_eV": -1.98, "lower_mark_eV": -4.0, "upper_mark_eV": -0.3}, "Pd 4d": {"electrons_per_atom": 9.3, "centre_eV": -3.44, "lower_mark_eV": -4.1, "upper_mark_eV": -2.5}}, "states_at_the_fermi_level_per_eV_per_atom": 0.71, "mean_states_per_eV_per_atom_in_ranges_from_the_fermi_level": {"−1.5 to 0 eV": 0.55, "−0.3 to 0 eV": 0.63, "0 to 0.3 eV": 0.75, "0 to 1.5 eV": 0.92}, "shares_at_the_fermi_level_percent": {"Y 4d": 60, "Pd 4d": 11, "the rest": 29}, "states_at_the_fermi_level_per_eV_per_atom_of_its_element": {"Y 4d": 0.85, "Pd 4d": 0.23}}, "ground_state": {"method": "r²SCAN", "program": "our DFT code", "energy_above_hull_meV_per_atom": 47, "magnetic_order": "none"}, "notes_on_the_results": {"notes": ["Within 1.5 eV of the Fermi level the density of states, per eV and atom and averaged over about 0.1 eV, is highest (1.24) at +1.10 eV. Within 1.5 eV of the Fermi level it is lowest (0.32) at −1.45 eV."]}, "run_times": {"this_property": ["Our DFT code, r²SCAN single point with density of states (6 atoms, 400 k-points, 2,166-point k-mesh for the density of states): 27 s on 4 vCPUs (AMD EPYC)."]}}